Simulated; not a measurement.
{"formula": "CdS", "space_group": "P6_3mc", "property": "a dopant's or impurity's charge states, levels and formation energy", "of": {"defect": "F on S's site"}, "series": ["Guests on S's site in CdS (P6_3mc)", "F on S's site in different crystals"], "results": {"r²SCAN+rVV10": {"method": {"name": "r²SCAN+rVV10 supercell at one k-point, searched from several starting structures in PBEsol, corrected for its size, and set against HSE06's band edges, with the energies of the states that are stable or nearly so from a larger supercell of 96 atoms", "program": "VASP 6.6.1 for the supercells and the alignment of the band edges, and our DFT code for the host's permittivities, gap in HSE06 and competing phases, with our own scripts for the search, the relaxations and the size correction", "known_error": "As it's run here, 16 levels of single donors were 0.12 eV from measured ones on average, or 39% of their mean depth. It gave no value for 4 more, which may be the harder ones. The tests of the method as it's run here weren't blind: the calculation, and our rules for which values count, were refined after results on those cases had been seen, though nothing was fitted to them. With earlier builds and no larger supercell, a blind test missed our pass mark on 20 donors, whose depths were 0.15 eV from measured ones on average (75% of the mean depth). Formation energies were checked only for 8 interstitial 3d metals in Si, and were 0.43 eV (16%) from measured ones on average, and mostly too low.", "formation_energies": "They are VASP's, all raised by 0.06 eV, which is our DFT code's difference from it on single points at a charge of +1, each with its own elements. That is because VASP's PAW files here are lighter."}, "values": {"host_band_gap_in_HSE06_eV": 2.23, "stable_charges": [1, -1], "transition_levels": [{"charges": "+1/-1", "above_valence_band_eV": 2.03, "below_conduction_band_eV": 0.2}], "formation_energy_with_fermi_level_at_valence_band_top_eV": {"+1": -0.57, "-1": 3.48}, "formation_energy_with_fermi_level_in_mid_gap_eV": 0.54, "growth_for_these_energies": {"favours_the_defect": "most", "chemical_potentials_from_elements_at_0_K_eV": {"F": -3.8, "S": -1.57}, "in_equilibrium_with": ["elemental Cd", "solid CdF₂ from the Materials Project"]}}, "bader_charges": {"method": "Bader's partition of r²SCAN+rVV10's density in our DFT code, on VASP's structures and spins, in units of e. They are usually much smaller than formal charges.", "by_the_cell's_charge": {"+1": {"guest": -0.79, "atom_that_it_replaces": -0.94, "nearest_neighbours": [{"element": "Cd", "count": 3, "mean_charge": 1.03, "in_the_perfect_crystal": 0.94}]}, "−1": {"guest": -0.81, "atom_that_it_replaces": -0.94, "nearest_neighbours": [{"element": "Cd", "count": 3, "mean_charge": 0.91, "in_the_perfect_crystal": 0.94}]}}}, "second_code": {"method": "Our DFT code repeated the stable states in r²SCAN+rVV10 as single points on VASP's structures and spins, with its own PAW files and its own energies of the elements. It then searched each for a lower electronic state, with the spin free and the atoms held. The structures, the band edges, any change in a larger supercell and any hydrogen-like estimate are taken from the first calculation, so those aren't checked.", "levels_above_valence_band": {"(+1/−1)": {"VASP_eV": 2.03, "dft_eV": 2.07, "difference_as_percent_of_the_gap": 1.7}}, "formation_energy_from_the_elements_in_mid_gap": {"VASP_eV": -1.75, "dft_eV": -1.69, "difference_as_percent": 3.7}, "search_by_charge": {"+1": "It found no state more than 0.05 eV lower.", "−1": "It found no state more than 0.05 eV lower."}}}, "HSE06": {"method": {"name": "HSE06 supercell at one k-point, with the atoms relaxed from where r²SCAN+rVV10 left them after a search in PBEsol, and corrected for its size, with r²SCAN+rVV10's changes of energy in a larger supercell of 96 atoms", "program": "Our DFT code, after the semilocal runs in VASP 6.6.1, with our own scripts for the search, the relaxations and the size correction", "known_error": "As it's run here, 19 levels of single donors were 0.10 eV from measured ones on average, or 32% of their mean depth. It gave no value for 1 more, which may be the harder ones. The tests of the method as it's run here weren't blind: the calculation, and our rules for which values count, were refined after results on those cases had been seen, though nothing was fitted to them. With an earlier build of VASP, no larger supercell and the atoms held, a blind test missed our pass mark on 20 donors, whose depths were 0.13 eV from measured ones on average (59% of the mean depth)."}, "values": {"host_band_gap_eV": 2.23, "stable_charges": [1, 0], "transition_levels": [{"charges": "+1/0", "rests_on": "a hydrogen-like model with r²SCAN's band mass", "above_valence_band_eV": 2.2, "below_conduction_band_eV": 0.03, "kind": "shallow donor"}]}}, "DD-RSH-CAM": {"method": {"name": "DD-RSH-CAM supercell at one k-point, with the atoms relaxed from where r²SCAN+rVV10 left them after a search in PBEsol, and corrected for its size, with r²SCAN+rVV10's changes of energy in a larger supercell of 96 atoms", "program": "Our DFT code, after the semilocal runs in VASP 6.6.1, with our own scripts for the search, the relaxations and the size correction", "known_error": "As it's run here, 20 levels of single donors were 0.15 eV from measured ones on average, or 50% of their mean depth, and mostly too deep. The tests of the method as it's run here weren't blind: the calculation, and our rules for which values count, were refined after results on those cases had been seen, though nothing was fitted to them. With an earlier build of VASP, no larger supercell and the atoms held, a blind test missed our pass mark on 17 donors, whose depths were 0.19 eV from measured ones on average (79% of the mean depth)."}, "values": {"host_band_gap_eV": 2.81, "stable_charges": [1, -1], "transition_levels": [{"charges": "+1/-1", "above_valence_band_eV": 2.64, "below_conduction_band_eV": 0.17}]}}}, "agreement": "The functionals r²SCAN+rVV10, HSE06 and DD-RSH-CAM agree that this defect can turn positive (a donor level), but not on whether it can also turn negative (an acceptor level): in r²SCAN+rVV10 and DD-RSH-CAM it is stable at a charge of +1 and −1; in HSE06 at +1 and 0. A level counts here however deep it is, and needn't dope the crystal. The one level that can be compared is (+1/−1): r²SCAN+rVV10 and DD-RSH-CAM put it 91% and 94% of the way up their gaps, and differ by 3% of the gap. These results aren't independent: the hybrids start from r²SCAN+rVV10's structures and spins, or from each other's, and try no other charge, and r²SCAN+rVV10 takes HSE06's band edges.", "formation_energy_from_the_elements_in_mid_gap": {"about": "The guest comes from its element at 0 K, and any atom that it replaces returns to its own, so no compound limits their chemical potentials. The Fermi level is in the middle of HSE06's gap, and each method has its own lowest charge there. The elements have r²SCAN's structures and magnetic orders in each method, but for weak moments and moves worth under 0.05 eV, and any change that r²SCAN found in a larger supercell is added in each. Unless it's noted otherwise, the r²SCAN and rev-vdW-DF2 values are VASP's, shifted by our DFT code's difference from it on single points in r²SCAN. The HSE06 value comes from the same code and supercells as its levels, with no dispersion forces. The rev-vdW-DF2 value comes from single points in VASP on r²SCAN's structures and spins, at each charge within 0.5 eV of the lowest in r²SCAN. HSE06's and rev-vdW-DF2's formation energies haven't been checked against measurements.", "r²SCAN+rVV10": {"program": "VASP, shifted towards our DFT code", "charge": 1, "energy_eV": -1.69}, "HSE06": {"program": "our DFT code", "charge": 1, "energy_eV": -1.73, "by_charge_with_fermi_level_at_valence_band_top_eV": {"+1": -2.85}}, "rev-vdW-DF2": {"program": "VASP, shifted towards our DFT code", "charge": 1, "energy_eV": -1.7}, "agreement": {"on_the_sign": "they agree", "spread_eV": 0.04, "spread_as_percent_of_the_mean_size": 2}}, "explaining_quantities": {"about": "These are for the first supercell, and the charges that came out stable, except those whose energy is only an estimate. Each functional relaxes from the last one's structure, and stops once it's predicted to gain under 8 meV more (16 in r²SCAN, after its first step), so distances may be a few hundredths of an Å off its own minimum, or still the last one's. One k-point can split bonds that should be equal, by as much as 6% for a soft centre in a narrow gap, and so a splitting of that size doesn't show a real distortion. A guest's move off its site may be false too. Orbitals are Kohn–Sham ones at the supercell's one k-point, which misses the band edges, and count from that functional's own valence-band top with no correction for the cell's charge, so they aren't transition levels. The nearest atoms needn't all be bonded.", "host_band_edges_on_r²SCAN+rVV10's_structure_with_the_mean_potentials_aligned": {"r²SCAN+rVV10": {"valence_band_top_eV": 0.0, "conduction_band_bottom_eV": 1.6}, "HSE06": {"valence_band_top_eV": -0.38, "conduction_band_bottom_eV": 1.85}}, "host_static_permittivity_in_r²SCAN_principal_values": [8.5, 8.5, 9.1], "r²SCAN+rVV10": {"moments_and_shares": "within VASP's atomic spheres", "nearest_atoms_of_the_replaced_atom_Å": {"Cd": [2.53, 2.53, 2.53, 2.54]}, "by_charge": {"+1": {"nearest_atoms_Å": {"Cd": [2.35, 2.36, 2.36, 3.59]}, "guest_off_its_site_Å": 0.44, "largest_move_of_a_host_atom_Å": 0.61, "the_cell's_moment_μB": 0, "highest_filled_orbital": {"eV": -0.25, "percent_on_the_guest": 0}, "lowest_empty_orbital": {"eV": 2.27, "percent_on_the_guest": 2}}, "-1": {"nearest_atoms_Å": {"Cd": [2.23, 2.24, 2.45], "S": [3.21]}, "guest_off_its_site_Å": 1.37, "largest_move_of_a_host_atom_Å": 0.76, "the_cell's_moment_μB": 0, "highest_filled_orbital": {"eV": 0.86, "percent_on_the_guest": 8}, "lowest_empty_orbital": {"eV": 2.58, "percent_on_the_guest": 2}}}}, "HSE06": {"moments_and_shares": "Hirshfeld's and Voronoi's, in our DFT code", "nearest_atoms_of_the_replaced_atom_Å": {"Cd": [2.53, 2.53, 2.53, 2.54]}, "by_charge": {"+1": {"no_atom_moved_in_this_functional": true, "nearest_atoms_Å": {"Cd": [2.35, 2.36, 2.36, 3.59]}, "guest_off_its_site_Å": 0.44, "largest_move_of_a_host_atom_Å": 0.61, "the_cell's_moment_μB": 0, "highest_filled_orbital": {"eV": -0.26, "percent_on_the_guest": 0}, "lowest_empty_orbital": {"eV": 2.94, "percent_on_the_guest": 6}}}}, "DD-RSH-CAM": {"moments_and_shares": "Hirshfeld's and Voronoi's, in our DFT code", "nearest_atoms_of_the_replaced_atom_Å": {"Cd": [2.53, 2.53, 2.53, 2.54]}, "by_charge": {"+1": {"no_atom_moved_in_this_functional": true, "nearest_atoms_Å": {"Cd": [2.35, 2.36, 2.36, 3.59]}, "guest_off_its_site_Å": 0.44, "largest_move_of_a_host_atom_Å": 0.61, "the_cell's_moment_μB": 0, "highest_filled_orbital": {"eV": -0.27, "percent_on_the_guest": 0}, "lowest_empty_orbital": {"eV": 3.56, "percent_on_the_guest": 5}}, "-1": {"nearest_atoms_Å": {"Cd": [2.21, 2.22, 2.46], "S": [3.2]}, "guest_off_its_site_Å": 1.37, "largest_move_of_a_host_atom_Å": 0.72, "the_cell's_moment_μB": 0, "highest_filled_orbital": {"eV": 1.3, "percent_on_the_guest": 7}, "lowest_empty_orbital": {"eV": 3.86, "percent_on_the_guest": 1}}}}}, "structure": {"host": {"relaxed_in": "r²SCAN+rVV10", "relaxed_by": "our DFT code", "cell": {"a": 4.144, "c": 6.736}, "sites": [["Cd", "2b", "1/3", "2/3", 0], ["S", "2b", "1/3", "2/3", 0.3768]], "starting_structure": "a measured one from the Crystallography Open Database"}, "defect_in_r²SCAN+rVV10": {"supercell_vectors_Å": [[8.287, 0.0, -6.736], [-4.144, 7.177, -6.736], [4.144, 7.177, 6.736]], "the_16_nearest_atoms_from_the_guest_by_charge_Å": {"+1": [["Cd", 0.0, 2.31, 0.44], ["Cd", 2.01, -1.16, 0.44], ["Cd", -2.01, -1.16, 0.44], ["Cd", -0.02, -0.02, -3.59], ["S", 0.0, 2.34, 2.94], ["S", 2.02, -1.2, 2.94], ["S", -2.06, -1.19, 2.95], ["Cd", -0.02, -0.01, 3.85], ["S", 2.05, 3.47, -0.46], ["S", -4.03, 0.03, -0.46], ["S", 2.0, -3.51, -0.45], ["S", 4.06, 0.01, -0.44], ["S", -2.03, 3.52, -0.44], ["S", -2.02, -3.52, -0.44], ["S", -0.03, 2.43, -3.83], ["S", 2.12, -1.23, -3.83]], "-1": [["Cd", -0.74, -0.82, -1.94], ["Cd", -0.7, 1.53, 1.47], ["Cd", 0.56, -1.91, 1.43], ["S", 1.37, 2.81, 0.71], ["S", -0.82, 1.58, -2.75], ["Cd", -2.23, -1.93, 1.47], ["S", 3.11, -0.98, 0.8], ["Cd", 1.26, 2.69, -1.82], ["S", 1.3, -2.09, -2.7], ["Cd", 3.33, -0.9, -1.72], ["Cd", 3.36, 1.43, 1.48], ["S", -2.82, 2.68, 0.67], ["S", -0.77, 1.47, 4.01], ["S", -2.82, -2.06, -2.63], ["Cd", -2.9, 2.77, -1.89], ["S", 3.34, 1.49, -2.66]]}}}, "notes": {"on all the methods": ["Charges from +1 to −1 were calculated, in a supercell of 48 atoms whose images lie 10.7 Å apart. There, at one mean-value k-point, away from Γ, VASP relaxed 38 defect structures with PBEsol, and then, with r²SCAN+rVV10, the best at each charge that the defect held. A relaxation stops, often at its first step in the second functional, once it is predicted to gain under 4 meV more in the first or 8 meV in the second (16 after its first step), and that gain is counted. One that runs out of steps may have up to 50 meV left. The size correction (after Kumagai and Oba) uses a static permittivity of 8.5 to 9.1 by axis. Of the structures in PBEsol, 20 began from random distortions, at charges of +1, 0 and −1. Where PBEsol left other forms near the best there, the lowest few were relaxed in r²SCAN+rVV10 too. Last, five in PBEsol began from the best structure of a nearby charge. That stage found no clearly lower state that is counted. Since the first supercell's size can decide between close structures, two more of them, at charges of +1 and −1, were relaxed in r²SCAN+rVV10 in a larger one too. No clearly lower state came of that.", "Only the nearest neighbours are listed, so longer bonds may be left out.", "Every value leaves out spin–orbit coupling, which in r²SCAN+rVV10 hardly changes the host's gap.", "The host was relaxed with its symmetry kept. On a coarser k-mesh that both codes took, VASP's gap with the supercell's PAW files differs from our DFT code's in HSE06 by −0.007 eV (−0.3%), and in DD-RSH-CAM by +0.011 eV (+0.4%).", "DD-RSH-CAM's share of exact exchange comes from the electronic permittivity in r²SCAN, and wasn't made self-consistent. Fitted to the screening in the random-phase approximation on r²SCAN's bands, its inverse range is 1.25 Å⁻¹.", "The search can still miss a lower structure. In 91 settled defects of a random sample, twelve further random starting structures at each charge that they held lowered the least energy at some Fermi level by over 0.1 eV in 11, in r²SCAN's first supercell. The median of those falls was 0.4 eV (17% of the gap), and the largest 1.9 eV. Counting unstable charges too, 27 of 424 states fell by over 0.1 eV. This record's values include no such further random structures.", "To scale any error here, 0.1 eV is 4.5% of this crystal's gap in HSE06. The tests and other runs of ours that the methods' notes cite mostly used earlier builds of the programs."], "on r²SCAN+rVV10": ["Aligned by the mean electrostatic potential, HSE06's valence-band top lies 0.38 eV below r²SCAN+rVV10's, and its conduction-band bottom 0.25 eV above r²SCAN+rVV10's, whose gap is 1.60 eV with the supercell's settings. Unless it is said below, a deep level stays put while those edges move, so its depth changes by that edge's shift.", "With r²SCAN+rVV10, VASP also relaxed the states that are stable or nearly so in a larger supercell, of 96 atoms whose images lie 13.5 Å apart, and corrected them likewise. That changed their energies by +0.02 eV at +1, −0.07 eV at 0 and −0.04 eV at −1. The results include those changes, while the structures are the first cell's. Any other charge takes the change of the nearest one that was repeated. Counting from the valence-band top, the first cell alone gave (+1/−1) at 2.06 eV.", "The level (+1/−1) takes more than one electron at once (negative U), and there the charge 0 lies 0.17 eV higher by a hydrogen-like estimate.", "At a charge of +1, it has 3 Cd at 2.36 Å, where S had 4 Cd at 2.53 Å (of which 1 Cd is now 3.59 Å away), and lies 0.4 Å off the site. At a charge of −1, it has 3 Cd at 2.23 to 2.45 Å, where S had 4 Cd at 2.53 Å (of which 1 Cd is now 3.30 Å away), and lies 1.4 Å off the site, and 2 Cd atoms have moved 0.6 to 0.8 Å towards the defect's site.", "F₂ is taken as no richer than at 1000 K and 1 bar, and all else is at 0 K. With the Fermi level less than 0.57 eV above the valence-band top its energy is below zero, so it would form until it had pushed the Fermi level back.", "The chemical potentials rest on energies at 0 K in r²SCAN+rVV10, by our DFT code, of the elements, the host and any competing phases, each relaxed within its symmetry and searched for lower magnetic states in small cells. Those phases were picked from lists of known and predicted crystals by earlier calculations and learned potentials' estimates, so one may have been missed. Unmeasured cells that seem to be only the host with a little of the guest weren't counted."], "on HSE06": ["Our DFT code then relaxed the perfect cell and three of the defect's structures in HSE06, on the same lattice but without dispersion forces. The perfect cell's atoms hardly moved. The valence-band top and the gap of 2.23 eV are HSE06's by our DFT code for the crystal's own cell, whose atoms were relaxed likewise, but on a k-mesh and with its symmetry kept. That hardly changed the gap.", "At each structure's end our DFT code searched for a lower electronic state, with the net spin free. The atoms were held in that search, so it can miss a state that is lower only once they have moved. For the states that count it found none more than 0.03 eV lower.", "With r²SCAN+rVV10, VASP also relaxed the states that are stable or nearly so in a larger supercell, of 96 atoms whose images lie 13.5 Å apart, and corrected them likewise. That changed their energies by +0.02 eV at +1, −0.07 eV at 0 and −0.04 eV at −1. HSE06 wasn't run in that cell, and its energies at those charges are given the same changes. Any other charge takes the change of the nearest one that was repeated.", "As the Fermi level rises through the gap, the defect's charge goes from +1 to 0. (+1/0) is shallow: no deeper state of its electron was found, and a hydrogen-like model with a calculated band mass of 0.17 free-electron masses binds it by roughly 0.03 eV. No negative state was found to be stable in the gap (though the crossing (+1/−1) lies only 0.02 eV inside the conduction band).", "Counting from the valence-band top, the study from r²SCAN+rVV10's energies, in the same gap, has (+1/−1) at 2.03 eV.", "At a charge of +1, it has 3 Cd at 2.36 Å, where S had 4 Cd at 2.53 Å (of which 1 Cd is now 3.59 Å away), and lies 0.4 Å off the site.", "At a charge of −1 it can rearrange, but the best such structure that was found misses being stable by 0.08 eV where it comes nearest: it has 3 Cd at 2.23 to 2.47 Å, where S had 4 Cd at 2.53 Å (of which 1 Cd is now 3.35 Å away), and lies 1.4 Å off the site, and 2 Cd atoms have moved 0.6 to 0.7 Å towards the defect's site.", "The defect's own relaxation in HSE06 gained 0.00 eV at +1, 0.00 eV at 0 and 0.01 eV at −1.", "A shallow level's depth isn't the hybrid's own, since the model takes the mass and permittivity that the study in r²SCAN used."], "on DD-RSH-CAM": ["Our DFT code then relaxed the perfect cell and three of the defect's structures in DD-RSH-CAM, on the same lattice but without dispersion forces. The perfect cell's atoms hardly moved. The valence-band top and the gap of 2.81 eV are DD-RSH-CAM's by our DFT code for the crystal's own cell, whose atoms were relaxed likewise, but on a k-mesh and with its symmetry kept. That hardly changed the gap. DD-RSH-CAM's share of exact exchange falls from 100% at short range to 18% at long range, which is the inverse of the crystal's electronic permittivity, and is half way between at 0.4 Å.", "At each structure's end our DFT code searched for a lower electronic state, with the net spin free. The atoms were held in that search, so it can miss a state that is lower only once they have moved. For the states that count it found none more than 0.03 eV lower.", "With r²SCAN+rVV10, VASP also relaxed the states that are stable or nearly so in a larger supercell, of 96 atoms whose images lie 13.5 Å apart, and corrected them likewise. That changed their energies by +0.02 eV at +1, −0.07 eV at 0 and −0.04 eV at −1. DD-RSH-CAM wasn't run in that cell, and its energies at those charges are given the same changes. Any other charge takes the change of the nearest one that was repeated.", "As the Fermi level rises through the gap, the defect's charge goes from +1 to −1. (+1/−1) lies 2.64 eV above the valence-band top and 0.17 eV below the conduction-band bottom. It takes more than one electron at once (negative U), and there the charge 0 lies 0.14 eV higher by a hydrogen-like estimate.", "Counting from the valence-band top, the study from r²SCAN+rVV10's energies, in HSE06's gap of 2.2 eV, has (+1/−1) at 2.03 eV. That puts (+1/−1) 0.20 eV below HSE06's conduction-band bottom.", "At a charge of +1, it has 3 Cd at 2.36 Å, where S had 4 Cd at 2.53 Å (of which 1 Cd is now 3.59 Å away), and lies 0.4 Å off the site. At a charge of −1, it has 3 Cd at 2.21 to 2.46 Å, where S had 4 Cd at 2.53 Å (of which 1 Cd is now 3.35 Å away), and lies 1.4 Å off the site, and 2 Cd atoms have moved 0.6 to 0.7 Å towards the defect's site.", "The defect's own relaxation in DD-RSH-CAM gained 0.00 eV at +1, 0.00 eV at 0 and 0.02 eV at −1."]}, "run_times": ["HSE06 single point, with a search for lower states, in our DFT code (48 atoms): 294 s on 8 vCPUs (AMD EPYC).", "HSE06 relaxation, with a search for lower states, in our DFT code, 4 runs (48 atoms): 166 to 920 s each on 8 vCPUs (AMD EPYC, Intel Xeon).", "HSE06 band edges of the host in our DFT code (4 atoms): 8 s on 16 vCPUs (AMD EPYC).", "HSE06 relaxation of the host's own cell in our DFT code (4 atoms): 7 s on 8 vCPUs (AMD EPYC).", "DD-RSH-CAM single point, with a search for lower states, in our DFT code (48 atoms): 407 s on 8 vCPUs (AMD EPYC).", "DD-RSH-CAM relaxation, with a search for lower states, in our DFT code, 4 runs (48 atoms): 246 to 1,450 s each on 8 vCPUs (AMD EPYC, Intel Xeon).", "DD-RSH-CAM band edges of the host in our DFT code (4 atoms): 10 s on 16 vCPUs (AMD EPYC).", "DD-RSH-CAM relaxation of the host's own cell in our DFT code (4 atoms): 24 s on 8 vCPUs (Intel Xeon).", "HSE06 single point of a reference in our DFT code, 2 runs (2 to 32 atoms): 5 to 114 s each on 8 vCPUs (AMD EPYC).", "r²SCAN+rVV10 single point, with a search for lower states, in our DFT code, 3 runs (48 atoms): 63 to 166 s each on 8 vCPUs (Intel Xeon).", "r²SCAN+rVV10 single point of a reference in our DFT code, 2 runs (2 to 32 atoms): 4 to 9 s each on 8 vCPUs (AMD EPYC)."]}